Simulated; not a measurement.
{"formula": "Zr3AsN", "space_group": "Cmcm", "property": "Bader charges", "method": {"name": "r²SCAN, with Bader's analysis of the density", "program": "our DFT code", "known_error": "In our tests on over 100 crystals, our DFT code's and VASP's mean charges of an element differed by 0.01 e in the median, and by about 0.3 e at most, in perchlorates, where our DFT code's match a calculation with all the electrons."}, "notes": ["Sites are numbered by element in the order of the structure's list, and are given only where an element's atoms differ by 0.05 e or more.", "A Bader charge is not an oxidation state: in a salt it's usually smaller, and in an alloy it also counts how the atoms share the space.", "Our own script averages the atoms' charges, and gives any maximum of the density on a bond between two like atoms of a non-metal or metalloid to those atoms.", "Electrons between the atoms, as in an electride, count as an atom's unless the density has a maximum there."], "structure": {"cell": {"a": 3.5, "b": 11.176, "c": 8.537}, "sites": [["Zr", "4c", 0, 0.0588, 0.25], ["Zr", "8f", 0, 0.3683, 0.0543], ["As", "4c", 0, 0.7457, 0.25], ["N", "4a", 0, 0, 0]], "relaxed_in": "r²SCAN", "starting_structure": "a calculated one from the Alexandria database"}, "values": {"mean_charges_e": {"Zr": 1.28, "As": -1.89, "N": -1.94}, "charges_of_unlike_sites_e": {"Zr1": 1.39, "Zr2": 1.22}, "mean_basin_volumes_Å3": {"Zr": 15.5, "As": 24.2, "N": 12.7}}, "ground_state": {"method": "r²SCAN", "program": "our DFT code", "energy_above_hull_meV_per_atom": 0, "magnetic_order": "none"}, "run_times": {"this_property": ["Our DFT code, r²SCAN single point with Bader charges (10 atoms, 576 k-points): 33 s on 4 vCPUs (AMD EPYC)."]}}